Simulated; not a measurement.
{"formula": "Rb2CuCl3", "space_group": "Pnma", "property": "Seebeck coefficient against doping and temperature", "of": {"carriers": "holes"}, "method": {"name": "Boltzmann equation at a constant relaxation time, on HSE06's bands with spin–orbit coupling, as our own script fitted them to its levels and r²SCAN's", "program": "The DFT code and BoltzTraP2 26.3.1", "known_error": "In our only tests with gaps over 1 eV in r²SCAN, on three oxides and TiCoSb, whose gaps reach 2.2 eV, it fell short of all 14 measured coefficients, typically by a third. Our checks add no k-points between the lines that a note describes, so a value can occasionally be off by several times what they show, above all where many bands cross near an edge, as in a supercell."}, "notes": ["Each mass is that of one parabolic band with as many holes and the same conductivity or Seebeck coefficient.", "While one sign of carrier conducts, the coefficient depends on how the relaxation time changes with energy, and not on its length. The second set of values has scattering in proportion to the density of states, which in doped crystals missed measurements by more, nearly always falling short, and sometimes had the wrong sign.", "Doping only moves the Fermi level in the static crystal's bands, which is crude at 10²¹ per cm³. Phonon drag and polarons are left out, and whether the crystal can be so doped or so heated isn't calculated.", "The remaining notes are on the crystal's structure and ground state.", "r²SCAN binds monovalent Cu in halides too weakly against divalent Cu and the metal, by 0.3 to 0.5 eV for each Cu atom in our tests against measurement. So it makes the real CuCl, CuBr and CuI unstable, and halides with less Cu too stable.", "r²SCAN+rVV10 puts Cu's and Ag's filled d levels too high, so such a compound's gap is typically 1 to 2 eV too narrow, and can close."], "caution": "Some of these results are doubtful; see the notes after them.", "values": {"net_doping_per_cm3": [1e+18, 1e+19, 1e+20, 1e+21], "seebeck_coefficient_microvolt_per_K": {"300 K": [761, 563, 364, 159], "600 K": [814, 616, 417, 219], "900 K": [851, 652, 454, 257]}, "seebeck_coefficient_with_scattering_by_density_of_states_microvolt_per_K": {"300 K": [766, 568, 369, 159], "600 K": [795, 596, 398, 195], "900 K": [831, 632, 434, 236]}, "seebeck_coefficient_by_axis_microvolt_per_K": {"a": {"300 K": [null, null, null, null], "600 K": [null, null, null, null], "900 K": [null, null, null, null]}, "b": {"300 K": [764, 565, 366, 161], "600 K": [815, 617, 418, 220], "900 K": [852, 654, 455, 258]}, "c": {"300 K": [716, 518, 320, 126], "600 K": [776, 578, 380, null], "900 K": [null, null, null, null]}}, "conductivity_over_relaxation_time_1e18_per_ohm_m_s": {"300 K": [0.0044, 0.044, 0.44, 4.3], "600 K": [0.0038, 0.038, 0.38, 3.7], "900 K": [0.0032, 0.032, 0.32, 3.1]}, "conductivity_over_relaxation_time_by_axis_1e18_per_ohm_m_s": {"a": {"300 K": [null, null, null, null], "600 K": [null, null, null, null], "900 K": [null, null, null, null]}, "b": {"300 K": [0.013, 0.13, 1.3, 13], "600 K": [0.011, 0.11, 1.1, 11], "900 K": [0.0094, 0.094, 0.94, 9.1]}, "c": {"300 K": [0.00041, 0.0041, 0.04, 0.32], "600 K": [0.00026, 0.0026, 0.026, null], "900 K": [null, null, null, null]}}, "fermi_level_below_the_valence_band_top_eV": {"300 K": [-0.18, -0.12, -0.06, 0.02], "600 K": [-0.39, -0.27, -0.15, -0.02], "900 K": [-0.63, -0.45, -0.27, -0.08]}, "conductivity_mass_in_electron_masses": {"300 K": [6.5, 6.5, 6.5, 6.5], "600 K": [7.4, 7.4, 7.4, 7.7], "900 K": [8.7, 8.7, 8.8, 9.1]}, "seebeck_mass_in_electron_masses": {"300 K": [8.0, 7.9, 7.8, 6.7], "600 K": [6.0, 6.0, 6.0, 5.7], "900 K": [5.3, 5.3, 5.3, 5.2]}, "highest_power_factor_over_relaxation_time_1e10_W_per_m_K2_s": {"300 K": 11, "600 K": 18, "900 K": 20}, "doping_at_that_power_factor_per_cm3": {"300 K": 8e+20, "600 K": 1e+21, "900 K": 1e+21}, "seebeck_coefficient_at_that_power_factor_microvolt_per_K": {"300 K": 184, "600 K": 219, "900 K": 257}, "gap_of_these_bands_eV": 3.89}, "structure": {"cell": {"a": 12.412, "b": 4.136, "c": 12.903}, "sites": [["Rb", "4c", 0.0141, 0.25, 0.1727], ["Rb", "4c", 0.1718, 0.25, 0.5273], ["Cu", "4c", 0.2559, 0.25, 0.8088], ["Cl", "4c", 0.1401, 0.25, 0.9501], ["Cl", "4c", 0.274, 0.25, 0.2223], ["Cl", "4c", 0.4353, 0.25, 0.8607]], "relaxed_in": "r²SCAN+rVV10", "starting_structure": "a calculated one from the Materials Project"}, "ground_state": {"method": "r²SCAN+rVV10", "program": "dft", "energy_above_hull_meV_per_atom": 5, "magnetic_order": "none"}, "notes_on_the_results": {"notes": ["The holes are so heavy that they may hop rather than move in bands, which the calculation assumes.", "The bands are r²SCAN's, corrected by a fit to HSE06's own levels at 34 k-points. Near the edges the fit misses a point that is left out of it by about 2 meV, on average.", "The bands have a gap of 3.89 eV, against a gap of 2.50 eV in r²SCAN with spin–orbit coupling.", "The sums count the calculated bands' states within 1.2 eV of the band edges, with BoltzTraP2's limit on the Fermi function's argument (fd._FD_XMAX) set to 60. For the second set, our script finds the mean squared velocity at each energy in bins of 0.005 meV, on up to eight randomly shifted k-meshes.", "BoltzTraP2 interpolated the bands from 196 k-points that symmetry leaves distinct, and misses further points near the edges by about 1 meV. The crystal's lattice planes lie up to 12.9 Å apart, so each k-point near a band edge was put on a line of 12 across the zone, at right angles to those planes. As a check, the sums were repeated with lines of half as many, and with a Fourier series that is smoother from one line to the next, each time with other random shifts. That changes the given tables of Seebeck coefficients and conductivities by 5% or less, with a coefficient's size taken as at least 86 μV/K and at most 500. Any that it changes by over 5%, or doesn't give, is null, as is an axis's coefficient wherever its conductivity is. So is any mass or power factor that rests on one, or itself changes by over 10%, or whose best doping isn't settled. The values along an axis are null wherever it conducts under 2% as well as the best, since the fit's errors of a few meV can exceed the bands' own dispersion along it.", "The values without an axis are for grains of all orientations side by side. It can conduct under 5% as well along a and along c as it does at best, so the coefficient there is of little use.", "The highest power factor is sought among the dopings of 10¹⁷ to 10²¹ per cm³ that give the coefficient the carriers' own sign, and leave the Fermi level within 0.5 eV of the gap. At 600 and 900 K it is still rising at one of those limits."]}, "run_times": {"this_property": ["r²SCAN single point (24 atoms, 20 k-points): 19 s on 4 vCPUs (AMD EPYC).", "r²SCAN single point (24 atoms, 81 k-points): 14 s on 16 vCPUs (AMD EPYC).", "r²SCAN single point with band energies (24 atoms, 20 k-points, bands at 54 k-points): 26 s on 16 vCPUs (AMD EPYC).", "r²SCAN single point with band energies (24 atoms, 20 k-points, bands at 4 k-points): 21 s on 4 vCPUs (AMD EPYC).", "r²SCAN+SOC single point with band energies, 5 runs (24 atoms, 20 k-points): from 19 s (bands at 7 k-points) to 2.0 min (bands at 55 k-points) on 16 vCPUs (Intel Xeon), summing to 5.3 min.", "Gaussian-process model of a hybrid's correction to the bands, 3 runs: 1 to 2 s each on 4 vCPUs (Intel Xeon), summing to 5 s.", "HSE06+SOC single point with band energies, 5 runs (24 atoms, 6 k-points, bands at 6 k-points, light settings): 55 s to 2.9 min each on 32 vCPUs, summing to 11 min.", "r²SCAN+SOC single point with band energies, 2 runs (24 atoms, 20 k-points, bands at 56 k-points): 3.1 to 4.3 min each on 16 vCPUs (Intel Xeon).", "BoltzTraP2, band interpolation and Boltzmann transport, 3 runs (24 atoms, 24 bands): from 16 s (148 irreducible k-points) to 17 s (196 irreducible k-points) on 4 vCPUs (AMD EPYC), summing to 50 s.", "Together these used 9.5 vCPU-hours."]}}